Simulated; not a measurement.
{"formula": "MnP2O6", "space_group": "C2/c", "property": "lattice thermal conductivity", "of": {"temperature_K": 600}, "method": {"name": "the phonons' Boltzmann equation with three-phonon, four-phonon and isotope scattering but none by spins, and wave-like tunnelling between branches, on forces from r²SCAN+U", "program": "The DFT code, phono3py 4.13 and FourPhonon 1.3, with our own scripts for the force constants", "known_error": "In our test of r²SCAN near 300 K on 7 crystals with such strongly damped phonons, it was typically a factor of 1.4 from the measured value, and mostly too low. None of those was a metal or a magnet, or held hydrogen."}, "notes": ["The crystal is taken as perfectly ordered, and any mixing of its elements on one kind of site, as in a solid solution, would usually lower the conductivity, and greatly if their masses differ widely.", "The conductivity is a mean over directions, for the perfect lattice as it is at 0 K, whether or not that survives to this temperature.", "The force constants were fitted to the forces in 40 randomly displaced supercells, with Born charges found by perturbation theory with PBEsol+U, on the crystal as relaxed in that, with a U of 3.9 eV on Mn.", "The forces are those of the antiferromagnetic state that was calculated, at 0 K. Heat that the spins carry is left out, and so is their scattering of phonons. That scattering would lower the lattice's part, above all where the spins are disordered. In our test at 300 K, MnF₂, MnO and MnTe, and NiO and Fe₂O₃ with a U, came out at 0.7 to 1.4 times their measured conductivities, but Cr₂O₃ at 3.4 times.", "The strongest bonds set the cubic forces' share, which says little of a loosely held atom.", "The carriers' medians are weighted by the heat that each mode carries, and that of the free path needn't be the product of the other two. These medians follow whichever modes still carry the heat, so more scattering can raise them.", "The carriers' speed along a direction is only its part that way, and the figures that name no direction are of the mean.", "Branches are counted from the lowest at each wavevector.", "The phonons' mesh has 450 wavevectors, and a listed mode's share of the heat is that of all its equivalent wavevectors together. The modes nearest Γ also stand for the longer waves that the mesh misses, so their shares, and those of the lowest frequencies, depend on the mesh. The four-phonon rates are sampled at random, so the lifetime and share of a mode that is scattered mostly that way can be far off.", "Tunnelling between branches is in the conductivity, and is left out of the shares of the heat and of the medians.", "An element's sites are numbered in the order in which the structure lists them.", "The heat capacity and the diffusivity too are the vibrations' alone.", "Wavevectors q are in the reciprocal axes of the conventional cell.", "The remaining notes are on the crystal's structure and ground state.", "A crystal with this formula and space group has been made, but this one began from another, predicted structure, and needn't have the same arrangement of atoms.", "In our tests on oxides of divalent Mn or Ni, the gap in r²SCAN with a U was mostly too narrow, by up to 1.8 eV.", "r²SCAN+U can choose the wrong magnetic order, or give one to a crystal that really has none."], "caution": "Some of these results are doubtful; see the notes after them.", "structure": {"cell": {"a": 10.005, "b": 9.15, "c": 4.985, "beta": 106.95}, "sites": [["Mn", "4e", 0, 0.122, 0.25], ["P", "8f", 0.2146, 0.4128, 0.2371], ["O", "8f", 0.1293, 0.0707, 0.6691], ["O", "8f", 0.1508, 0.4964, 0.4551], ["O", "8f", 0.1531, 0.2643, 0.1956]], "relaxed_in": "r²SCAN+U (U = 1.7 eV on Mn)", "starting_structure": "a calculated one from the Alexandria database"}, "values": {"conductivity_W_per_m_K": 2.4, "conductivity_by_axis_W_per_m_K": {"a": 1.6, "b": 1.4, "c": 4.3}, "principal_conductivities_W_per_m_K": [1.4, 1.4, 4.3], "isotopically_pure_conductivity_W_per_m_K": 2.4, "conductivity_in_100_nm_grains_W_per_m_K": 2.2, "conductivity_by_axis_within_one_100_nm_grain_W_per_m_K": {"a": 1.4, "b": 1.3, "c": 4.1}, "frequency_below_which_heat_is_carried_in_100_nm_grains_cm-1": {"50%": 165, "90%": 936}, "percent_of_heat_by_the_lowest_three_branches_in_100_nm_grains": 36, "lattice_thermal_diffusivity_mm2_per_s": 0.81, "isochoric_heat_capacity_MJ_per_m3_K": 2.91, "heat_carriers": {"median_free_path_nm": 2.0, "median_speed_km_per_s": 2.9, "median_lifetime_ps": 0.61, "percent_of_heat_capacity_that_carries_half_the_heat": 4.6}, "heat_carriers_along_the_best_direction": {"median_speed_km_per_s": 2.6, "median_lifetime_ps": 0.47, "percent_of_heat_capacity_that_carries_half_the_heat": 5.2}, "heat_carriers_along_the_worst_direction": {"median_speed_km_per_s": 2.1, "median_lifetime_ps": 2.6, "percent_of_heat_capacity_that_carries_half_the_heat": 0.29}, "frequency_below_which_heat_is_carried_cm-1": {"50%": 138, "90%": 927}, "percent_of_heat_by_frequency_cm-1": {"0 to 200": 62, "200 to 400": 14, "400 to 600": 10, "600 to 800": 3, "800 to 1000": 6, "1000 to 1200": 4, "over 1200": 2}, "percent_of_heat_by_branch": {"1": 17, "2": 15, "3": 9, "4": 3, "5": 2, "6": 3, "7 to 54": 51}, "modes_that_carry_the_most_heat": [{"branch": 1, "at": "q = (0, 0, 1/9)", "equivalent_wavevectors": 2, "frequency_cm-1": 25, "speed_km_per_s": 3.4, "lifetime_ps": 20, "percent_of_heat": 2.0}, {"branch": 1, "at": "q = (1/5, 0, 0)", "equivalent_wavevectors": 2, "frequency_cm-1": 21, "speed_km_per_s": 3.1, "lifetime_ps": 25, "percent_of_heat": 2.0}, {"branch": 2, "at": "q = (0, 0, 1/9)", "equivalent_wavevectors": 2, "frequency_cm-1": 29, "speed_km_per_s": 3.7, "lifetime_ps": 16, "percent_of_heat": 1.9}, {"branch": 1, "at": "q = (1/5, 1/5, 0)", "equivalent_wavevectors": 4, "frequency_cm-1": 29, "speed_km_per_s": 2.8, "lifetime_ps": 16, "percent_of_heat": 1.9}, {"branch": 3, "at": "q = (1/5, 0, 0)", "equivalent_wavevectors": 2, "frequency_cm-1": 43, "speed_km_per_s": 5.9, "lifetime_ps": 6.4, "percent_of_heat": 1.8}, {"branch": 2, "at": "q = (1/5, 1/5, 0)", "equivalent_wavevectors": 4, "frequency_cm-1": 34, "speed_km_per_s": 3.3, "lifetime_ps": 9.5, "percent_of_heat": 1.6}, {"branch": 3, "at": "q = (0, 1/5, 0)", "equivalent_wavevectors": 2, "frequency_cm-1": 40, "speed_km_per_s": 5.1, "lifetime_ps": 5.0, "percent_of_heat": 1.2}, {"branch": 2, "at": "q = (1/5, 0, −1/9)", "equivalent_wavevectors": 2, "frequency_cm-1": 36, "speed_km_per_s": 4.1, "lifetime_ps": 6.3, "percent_of_heat": 0.9}], "heat_capacity_weighted_anharmonic_linewidth_percent_of_frequency": 4.9, "cubic_forces_at_classical_thermal_displacements_percent_of_harmonic": 18, "four_phonon_percent_of_heat_carrying_phonons_scattering": 28, "tunnelling_percent_of_conductivity": 24}, "ground_state": {"method": "r²SCAN+U", "program": "dft", "energy_above_hull_meV_per_atom": 0, "magnetic_order": "antiferromagnetic"}, "notes_on_the_results": {"notes": ["The direction of the lowest principal value lies 1° from the normal to b and c.", "The conductivity would be 41% higher without four-phonon scattering, and 1% lower in the relaxation-time approximation.", "Our own correction for the longest sound waves, which phono3py's mesh samples poorly, gives 6% of the conductivity.", "The grains' walls are taken to scatter every phonon. The conductivity in grains includes 0.58 W/(m K) of tunnelling, which was calculated again with the walls' scattering added to the modes' widths. The values by axis within one grain include tunnelling.", "Tunnelling isn't calculated again for the mean values without four-phonon scattering and with one isotope of each element, but is held at 0.57 W/(m K).", "By the fitted force constants, the lowest optical mode at Γ is 83 cm⁻¹, with 64% of its kinetic energy on O (38% on O3 and 23% on O2) and 33% on P; and the lowest mode of the waves that double the cell, at the zone-boundary point q = (1, 0, 0), is 53 cm⁻¹, moving the atoms mostly along b, with 66% of its kinetic energy on O (36% on O3 and 25% on O2) and 33% on P. A mode can be low because its atoms are heavy, so these shares needn't show which atom is held most loosely.", "At 600 K its phonons are strongly damped. Heat then also shifts their frequencies, which is left out, and can change the value by a third or more.", "A separate calculation of its harmonic spectrum, by frozen waves, found no imaginary mode at its own wavevectors."]}, "run_times": {"this_property": ["Drawing of randomly displaced supercells: 3 s on 4 vCPUs (Intel Xeon).", "r²SCAN+U single point, 44 runs (spin-polarised): from 10 s (108 atoms, 2 k-points) to 3.8 min (180 atoms, 2×2×2 k-mesh) on 16 vCPUs, summing to 41 min.", "PBEsol+U single point (36 atoms, 24 k-points, spin-polarised): 30 s on 4 vCPUs (Intel Xeon).", "PBEsol+U single point (36 atoms, 96 k-points, spin-polarised): 43 s on 16 vCPUs (Intel Xeon).", "PBEsol+U relaxation (36 atoms, 24 k-points, spin-polarised, 7 steps): 21 s on 16 vCPUs (Intel Xeon).", "PBEsol+U single point with band energies, 2 runs (36 atoms, 96 k-points, spin-polarised): 35 s (bands at 20 k-points) and 38 s (bands at 80 k-points) on 16 vCPUs (Intel Xeon).", "PBEsol+U DFPT permittivity and Born charges with their ground state (36 atoms, 24 k-points, further k-points of its own for the field's response, spin-polarised): 83 s on 16 vCPUs (Intel Xeon).", "phono3py and FourPhonon, phonon Boltzmann transport with three-phonon scattering and randomly sampled four-phonon processes, after a fit of force constants to given forces (18 atoms, 450 three-phonon q-points): 7.2 min on 16 vCPUs (Intel Xeon).", "Together these used 14 vCPU-hours."]}}